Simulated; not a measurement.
{"material": "amorphous Al₀.₇Ti₀.₃O₁.₆₅ on GaN", "family": "amorphous insulators on GaN and silicon carbide", "design": {"channel": "GaN", "host": "Al", "guest": "Ti", "share": 0.3, "nitrogen": 0}, "what": "one periodic stack of amorphous Al₀.₇Ti₀.₃O₁.₆₅ and GaN(0001), with two interfaces", "formula": "Al32Ga120Ti14H18N120O85", "method": "Quenched from the melt with the learned potential PET-MAD, and partly relaxed in r²SCAN with the channel's inner planes held. The barriers use this stack's line-up, HSE06 edges for the channel, and dielectric-dependent PBE0 edges for the vibrating glass. The channel is two mirrored halves, whose backs are capped with hydrogen and face each other across a gap.", "check_against_measurements": {"summary": "Barriers for holes were compared with 18 photoemission values from three groups, mostly of simple oxides on GaN. A change of insulator within one group's values was 0.63 eV off, against 1.03 eV for predicting no change, but among the metal oxides alone it was hardly better than predicting no change. Barriers for electrons failed the same check (1.6 eV off, no better than no change), and oxynitrides, the interface's own dipole and the other properties are unchecked.", "properties": {"barrier for holes": {"bar": "missed, with an error in a change of 0.63 eV, where 0.5 was allowed and predicting no change gives 1.03", "least_change_taken_as_resolved": "0.65 eV"}}, "failed": {"barrier for electrons": "an error in a change of 1.63 eV, against a bar of 0.50 and 1.60 for predicting no change"}}, "known_limit": "Against 12 measured cases on GaN and SiC, ten of this method's conduction edges were within about 0.8 eV, as often high as low. MgO's was about 3 eV too low, and that of an oxide of Al and Ti 1.5 eV too high. So a change in the barrier for electrons between insulators was no better than predicting none.", "caveats": ["By our own rule, a cell is partly crystallised if its cations' strongest Bragg peak is over half a perfect crystal's. Glassy ones have 0.15 to 0.4 of it, and some lie between.", "The hybrid's gaps of these glasses can miss those of real films by about 2 eV either way. Silica's is 9.9 eV against a measured 8.9 (Afanas'ev and Stesmans, 2000), and MgO's barriers on GaN are 2.3 eV for holes and 0.1 for electrons, against a measured 1.2 and 2.8 (Supardan and colleagues, 2019)."], "why_null": "On GaN, this method put the conduction edge about 3 eV too low for MgO, and 1.5 eV too high for an oxide of Al and Ti, so it gives no barrier for electrons for insulators like those.", "against_photoemission": "This very pair wasn't compared. In the check's Al₀.₆₄Ti₀.₃₆O₁.₆₈ on GaN, the insulator's conduction edge over the channel's valence edge is 1.55 eV above one group's measured value, and the barrier for holes is 0.66 eV above one group's measured value. This design may miss by another amount.", "quench_ps": 13.8, "partly_crystallised": false, "strongest_bragg_peak_of_the_cations": 0.184, "barriers_ev": {"electrons": null, "holes": 1.341}, "r2scan_gap_at_one_k_point_ev": 2.322, "largest_force_left_ev_angstrom": 0.125, "structure_from_learned_potential": {"lattice_angstrom": [[9.567, 5.524, 0.0], [-9.567, 5.524, 0.0], [0.0, 0.0, 45.316]], "sites_fractional": [["Ga", 0.003, 0.502, 0.6177], ["Ga", 0.1665, 0.8277, 0.6174], ["Ga", 0.9963, 0.9949, 0.6173], ["Ga", 0.1645, 0.333, 0.6183], ["Ga", 0.3337, 0.666, 0.6174], ["Ga", 0.3261, 0.1591, 0.6188], ["Ga", 0.5026, 0.5008, 0.6223], ["Ga", 0.6623, 0.8345, 0.6184], ["Ga", 0.4991, 0.997, 0.6186], ["Ga", 0.6696, 0.3277, 0.621], ["Ga", 0.8298, 0.6596, 0.6197], ["Ga", 0.8373, 0.1628, 0.6195], ["N", 0.168, 0.6647, 0.6032], ["N", 0.3326, 0.9987, 0.6047], ["N", 0.1637, 0.1644, 0.6046], ["N", 0.3359, 0.4981, 0.6057], ["N", 0.4981, 0.8324, 0.6036], ["N", 0.4992, 0.3295, 0.6081], ["N", 0.6637, 0.6658, 0.6062], ["N", 0.8311, 0.9945, 0.6037], ["N", 0.6687, 0.1625, 0.6055], ["N", 0.8313, 0.4932, 0.6043], ["N", 0.9976, 0.8265, 0.6047], ["N", 0.0001, 0.3337, 0.6047], ["Ga", 0.1667, 0.6662, 0.5609], ["Ga", 0.3335, 1.0, 0.5616], ["Ga", 0.1662, 0.1664, 0.5616], ["Ga", 0.3343, 0.4998, 0.5622], ["Ga", 0.5001, 0.8335, 0.5612], ["Ga", 0.5006, 0.3335, 0.5631], ["Ga", 0.6662, 0.6664, 0.5626], ["Ga", 0.8328, 0.9993, 0.5613], ["Ga", 0.6675, 0.1666, 0.5624], ["Ga", 0.8329, 0.4989, 0.5619], ["Ga", 0.9991, 0.8318, 0.5618], ["Ga", 0.9997, 0.3333, 0.5618], ["N", 0.0, 0.5, 0.5477], ["N", 0.1667, 0.8333, 0.5477], ["N", 0.0, 0.0, 0.5477], ["N", 0.1667, 0.3333, 0.5477], ["N", 0.3333, 0.6667, 0.5477], ["N", 0.3333, 0.1667, 0.5477], ["N", 0.5, 0.5, 0.5477], ["N", 0.6667, 0.8333, 0.5477], ["N", 0.5, 0.0, 0.5477], ["N", 0.6667, 0.3333, 0.5477], ["N", 0.8333, 0.6667, 0.5477], ["N", 0.8333, 0.1667, 0.5477], ["Ga", 0.0, 0.5, 0.5045], ["Ga", 0.1667, 0.8333, 0.5045], ["Ga", 0.0, 0.0, 0.5045], ["Ga", 0.1667, 0.3333, 0.5045], ["Ga", 0.3333, 0.6667, 0.5045], ["Ga", 0.3333, 0.1667, 0.5045], ["Ga", 0.5, 0.5, 0.5045], ["Ga", 0.6667, 0.8333, 0.5045], ["Ga", 0.5, 0.0, 0.5045], ["Ga", 0.6667, 0.3333, 0.5045], ["Ga", 0.8333, 0.6667, 0.5045], ["Ga", 0.8333, 0.1667, 0.5045], ["N", 0.1667, 0.6667, 0.4904], ["N", 0.3333, 1.0, 0.4904], ["N", 0.1667, 0.1667, 0.4904], ["N", 0.3333, 0.5, 0.4904], ["N", 0.5, 0.8333, 0.4904], ["N", 0.5, 0.3333, 0.4904], ["N", 0.6667, 0.6667, 0.4904], ["N", 0.8333, 1.0, 0.4904], ["N", 0.6667, 0.1667, 0.4904], ["N", 0.8333, 0.5, 0.4904], ["N", 0.0, 0.8333, 0.4904], ["N", 1.0, 0.3333, 0.4904], ["Ga", 0.1667, 0.6667, 0.4472], ["Ga", 0.3333, 1.0, 0.4472], ["Ga", 0.1667, 0.1667, 0.4472], ["Ga", 0.3333, 0.5, 0.4472], ["Ga", 0.5, 0.8333, 0.4472], ["Ga", 0.5, 0.3333, 0.4472], ["Ga", 0.6667, 0.6667, 0.4472], ["Ga", 0.8333, 1.0, 0.4472], ["Ga", 0.6667, 0.1667, 0.4472], ["Ga", 0.8333, 0.5, 0.4472], ["Ga", 0.0, 0.8333, 0.4472], ["Ga", 1.0, 0.3333, 0.4472], ["N", 0.0, 0.5, 0.4331], ["N", 0.1667, 0.8333, 0.4331], ["N", 0.0, 0.0, 0.4331], ["N", 0.1667, 0.3333, 0.4331], ["N", 0.3333, 0.6667, 0.4331], ["N", 0.3333, 0.1667, 0.4331], ["N", 0.5, 0.5, 0.4331], ["N", 0.6667, 0.8333, 0.4331], ["N", 0.5, 0.0, 0.4331], ["N", 0.6667, 0.3333, 0.4331], ["N", 0.8333, 0.6667, 0.4331], ["N", 0.8333, 0.1667, 0.4331], ["Ga", 0.0, 0.5, 0.3899], ["Ga", 0.1667, 0.8333, 0.3899], ["Ga", 0.0, 0.0, 0.3899], ["Ga", 0.1667, 0.3333, 0.3899], ["Ga", 0.3333, 0.6667, 0.3899], ["Ga", 0.3333, 0.1667, 0.3899], ["Ga", 0.5, 0.5, 0.3899], ["Ga", 0.6667, 0.8333, 0.3899], ["Ga", 0.5, 0.0, 0.3899], ["Ga", 0.6667, 0.3333, 0.3899], ["Ga", 0.8333, 0.6667, 0.3899], ["Ga", 0.8333, 0.1667, 0.3899], ["N", 0.1667, 0.6667, 0.3758], ["N", 0.3333, 1.0, 0.3758], ["N", 0.1667, 0.1667, 0.3758], ["N", 0.3333, 0.5, 0.3758], ["N", 0.5, 0.8333, 0.3758], ["N", 0.5, 0.3333, 0.3758], ["N", 0.6667, 0.6667, 0.3758], ["N", 0.8333, 1.0, 0.3758], ["N", 0.6667, 0.1667, 0.3758], ["N", 0.8333, 0.5, 0.3758], ["N", 0.0, 0.8333, 0.3758], ["N", 1.0, 0.3333, 0.3758], ["H", 0.3333, 1.0, 0.3533], ["H", 0.1667, 0.1667, 0.3533], ["H", 0.3333, 0.5, 0.3533], ["H", 0.5, 0.8333, 0.3533], ["H", 0.6667, 0.6667, 0.3533], ["H", 0.6667, 0.1667, 0.3533], ["H", 0.8333, 0.5, 0.3533], ["H", 0.0, 0.8333, 0.3533], ["H", 1.0, 0.3333, 0.3533], ["Ga", 0.9983, 0.4986, 0.002], ["Ga", 0.1722, 0.8376, 0.9974], ["Ga", 0.0066, 0.0065, 0.9998], ["Ga", 0.1681, 0.3385, 0.0019], ["Ga", 0.3332, 0.6661, 0.9987], ["Ga", 0.3389, 0.171, 0.0011], ["Ga", 0.5042, 0.505, 0.0014], ["Ga", 0.6687, 0.8336, 0.9998], ["Ga", 0.5049, 0.0045, 0.9988], ["Ga", 0.6713, 0.3392, 0.0018], ["Ga", 0.8351, 0.6694, 0.0019], ["Ga", 0.8338, 0.1662, 0.0004], ["N", 0.1677, 0.67, 0.013], ["N", 0.3379, 0.0018, 0.0136], ["N", 0.1726, 0.1722, 0.0145], ["N", 0.3352, 0.5027, 0.0149], ["N", 0.5004, 0.8356, 0.0128], ["N", 0.5026, 0.3371, 0.0148], ["N", 0.6704, 0.672, 0.0154], ["N", 0.8364, 0.9991, 0.014], ["N", 0.6691, 0.1688, 0.0142], ["N", 0.8347, 0.5029, 0.0163], ["N", 0.0065, 0.8392, 0.0129], ["N", 0.9983, 0.3318, 0.0155], ["Ga", 0.1673, 0.6678, 0.0566], ["Ga", 0.334, 0.9996, 0.0569], ["Ga", 0.1675, 0.1674, 0.0575], ["Ga", 0.3336, 0.5006, 0.0575], ["Ga", 0.4999, 0.8336, 0.0565], ["Ga", 0.5003, 0.3339, 0.0577], ["Ga", 0.6673, 0.6678, 0.0578], ["Ga", 0.8338, 0.9995, 0.0571], ["Ga", 0.6669, 0.1665, 0.0573], ["Ga", 0.8334, 0.5002, 0.0583], ["Ga", 0.0016, 0.8345, 0.0567], ["Ga", 0.9993, 0.3328, 0.0579], ["N", 0.0, 0.5, 0.0714], ["N", 0.1667, 0.8333, 0.0714], ["N", 0.0, 0.0, 0.0714], ["N", 0.1667, 0.3333, 0.0714], ["N", 0.3333, 0.6667, 0.0714], ["N", 0.3333, 0.1667, 0.0714], ["N", 0.5, 0.5, 0.0714], ["N", 0.6667, 0.8333, 0.0714], ["N", 0.5, 0.0, 0.0714], ["N", 0.6667, 0.3333, 0.0714], ["N", 0.8333, 0.6667, 0.0714], ["N", 0.8333, 0.1667, 0.0714], ["Ga", 0.0, 0.5, 0.1146], ["Ga", 0.1667, 0.8333, 0.1146], ["Ga", 0.0, 0.0, 0.1146], ["Ga", 0.1667, 0.3333, 0.1146], ["Ga", 0.3333, 0.6667, 0.1146], ["Ga", 0.3333, 0.1667, 0.1146], ["Ga", 0.5, 0.5, 0.1146], ["Ga", 0.6667, 0.8333, 0.1146], ["Ga", 0.5, 0.0, 0.1146], ["Ga", 0.6667, 0.3333, 0.1146], ["Ga", 0.8333, 0.6667, 0.1146], ["Ga", 0.8333, 0.1667, 0.1146], ["N", 0.1667, 0.6667, 0.1288], ["N", 0.3333, 1.0, 0.1288], ["N", 0.1667, 0.1667, 0.1288], ["N", 0.3333, 0.5, 0.1288], ["N", 0.5, 0.8333, 0.1288], ["N", 0.5, 0.3333, 0.1288], ["N", 0.6667, 0.6667, 0.1288], ["N", 0.8333, 1.0, 0.1288], ["N", 0.6667, 0.1667, 0.1288], ["N", 0.8333, 0.5, 0.1288], ["N", 0.0, 0.8333, 0.1288], ["N", 1.0, 0.3333, 0.1288], ["Ga", 0.1667, 0.6667, 0.1719], ["Ga", 0.3333, 1.0, 0.1719], ["Ga", 0.1667, 0.1667, 0.1719], ["Ga", 0.3333, 0.5, 0.1719], ["Ga", 0.5, 0.8333, 0.1719], ["Ga", 0.5, 0.3333, 0.1719], ["Ga", 0.6667, 0.6667, 0.1719], ["Ga", 0.8333, 1.0, 0.1719], ["Ga", 0.6667, 0.1667, 0.1719], ["Ga", 0.8333, 0.5, 0.1719], ["Ga", 0.0, 0.8333, 0.1719], ["Ga", 1.0, 0.3333, 0.1719], ["N", 0.0, 0.5, 0.1861], ["N", 0.1667, 0.8333, 0.1861], ["N", 0.0, 0.0, 0.1861], ["N", 0.1667, 0.3333, 0.1861], ["N", 0.3333, 0.6667, 0.1861], ["N", 0.3333, 0.1667, 0.1861], ["N", 0.5, 0.5, 0.1861], ["N", 0.6667, 0.8333, 0.1861], ["N", 0.5, 0.0, 0.1861], ["N", 0.6667, 0.3333, 0.1861], ["N", 0.8333, 0.6667, 0.1861], ["N", 0.8333, 0.1667, 0.1861], ["Ga", 0.0, 0.5, 0.2292], ["Ga", 0.1667, 0.8333, 0.2292], ["Ga", 0.0, 0.0, 0.2292], ["Ga", 0.1667, 0.3333, 0.2292], ["Ga", 0.3333, 0.6667, 0.2292], ["Ga", 0.3333, 0.1667, 0.2292], ["Ga", 0.5, 0.5, 0.2292], ["Ga", 0.6667, 0.8333, 0.2292], ["Ga", 0.5, 0.0, 0.2292], ["Ga", 0.6667, 0.3333, 0.2292], ["Ga", 0.8333, 0.6667, 0.2292], ["Ga", 0.8333, 0.1667, 0.2292], ["N", 0.1667, 0.6667, 0.2434], ["N", 0.3333, 1.0, 0.2434], ["N", 0.1667, 0.1667, 0.2434], ["N", 0.3333, 0.5, 0.2434], ["N", 0.5, 0.8333, 0.2434], ["N", 0.5, 0.3333, 0.2434], ["N", 0.6667, 0.6667, 0.2434], ["N", 0.8333, 1.0, 0.2434], ["N", 0.6667, 0.1667, 0.2434], ["N", 0.8333, 0.5, 0.2434], ["N", 0.0, 0.8333, 0.2434], ["N", 1.0, 0.3333, 0.2434], ["H", 0.3333, 1.0, 0.2659], ["H", 0.1667, 0.1667, 0.2659], ["H", 0.3333, 0.5, 0.2659], ["H", 0.5, 0.8333, 0.2659], ["H", 0.6667, 0.6667, 0.2659], ["H", 0.6667, 0.1667, 0.2659], ["H", 0.8333, 0.5, 0.2659], ["H", 0.0, 0.8333, 0.2659], ["H", 1.0, 0.3333, 0.2659], ["O", 0.0882, 0.4894, 0.7643], ["O", 0.1929, 0.8683, 0.7594], ["O", 0.3102, 0.4813, 0.7464], ["O", 0.3201, 0.6426, 0.9587], ["Al", 0.2037, 0.4937, 0.9383], ["O", 0.1545, 0.2328, 0.705], ["O", 0.924, 0.3372, 0.8683], ["O", 0.9439, 0.3107, 0.8062], ["O", 0.6346, 0.0424, 0.7064], ["O", 0.0103, 0.6333, 0.8578], ["O", 0.5416, 0.045, 0.9565], ["Ti", 0.5942, 0.2856, 0.8091], ["Al", 0.7136, 0.4377, 0.7389], ["O", 0.8284, 0.6453, 0.9623], ["Al", 0.9285, 0.1677, 0.7849], ["O", 0.3893, 0.0642, 0.7122], ["Al", 0.5214, 0.1929, 0.9449], ["Ti", 0.5559, 0.1349, 0.6897], ["O", 0.1295, 0.9298, 0.8533], ["Al", 0.1913, 0.0461, 0.9408], ["O", 0.0922, 0.2452, 0.7661], ["Al", 0.3628, 0.7555, 0.7988], ["O", 0.3581, 0.7598, 0.759], ["O", 0.9007, 0.7409, 0.7549], ["Al", 0.1456, 0.795, 0.9213], ["O", 0.9886, 0.9663, 0.6579], ["O", 0.5545, 0.8822, 0.8002], ["O", 0.0485, 0.8522, 0.7058], ["O", 0.4979, 0.8121, 0.913], ["O", 0.5402, 0.9199, 0.8599], ["O", 0.9315, 0.3039, 0.7103], ["O", 0.6464, 0.2709, 0.8521], ["O", 0.2824, 0.1365, 0.6613], ["O", 0.6522, 0.8609, 0.6591], ["O", 0.1265, 0.5188, 0.9069], ["O", 0.7159, 0.5567, 0.8539], ["O", 0.3123, 0.1868, 0.7599], ["Al", 0.0016, 0.1819, 0.9451], ["Ti", 0.2981, 0.345, 0.8924], ["Ti", 0.6557, 0.9793, 0.9355], ["O", 0.5234, 0.215, 0.9076], ["Al", 0.9486, 0.4677, 0.7886], ["O", 0.4855, 0.6874, 0.7046], ["O", 0.8947, 0.0591, 0.7062], ["Al", 0.1738, 0.7976, 0.8541], ["O", 0.4137, 0.2004, 0.8175], ["O", 0.8652, 0.014, 0.807], ["O", 0.6748, 0.5582, 0.7225], ["O", 0.7903, 0.6007, 0.6575], ["Al", 0.9146, 0.1635, 0.8805], ["Ti", 0.8433, 0.513, 0.9437], ["O", 0.3556, 0.1615, 0.9597], ["O", 0.1345, 0.3419, 0.9616], ["O", 0.1723, 0.8288, 0.6583], ["O", 0.833, 0.1286, 0.9602], ["Ti", 0.97, 0.9505, 0.8286], ["Al", 0.8718, 0.6064, 0.8315], ["Al", 0.8417, 0.4884, 0.6723], ["Al", 0.1144, 0.0219, 0.8831], ["Al", 0.3218, 0.4804, 0.834], ["Al", 0.127, 0.9473, 0.6754], ["Al", 0.8079, 0.2715, 0.8356], ["O", 0.7866, 0.4289, 0.9041], ["O", 0.1104, 0.0203, 0.8005], ["O", 0.1969, 0.8791, 0.9567], ["Al", 0.4872, 0.8292, 0.6791], ["O", 0.1683, 0.3324, 0.6594], ["O", 0.4498, 0.6284, 0.8564], ["O", 0.8802, 0.14, 0.6569], ["O", 0.6959, 0.3131, 0.6621], ["Al", 0.8274, 0.938, 0.6771], ["O", 0.7714, 0.7764, 0.6955], ["O", 0.6615, 0.1643, 0.806], ["O", 0.7235, 0.8153, 0.8503], ["O", 0.9647, 0.4734, 0.9624], ["O", 0.0906, 0.9157, 0.9132], ["Al", 0.4673, 0.1924, 0.7435], ["Al", 0.9947, 0.472, 0.7289], ["Al", 0.341, 0.9022, 0.7381], ["O", 0.2822, 0.3513, 0.805], ["O", 0.2542, 0.8046, 0.8898], ["Al", 0.6018, 0.6212, 0.696], ["O", 0.9925, 0.0554, 0.865], ["Ti", 0.2519, 0.2933, 0.7387], ["O", 0.3346, 0.6977, 0.6571], ["O", 0.5862, 0.3401, 0.7701], ["O", 0.8508, 0.4279, 0.7559], ["O", 0.7919, 0.1095, 0.8493], ["Al", 0.8026, 0.1307, 0.7222], ["O", 0.4965, 0.9943, 0.6594], ["O", 0.2977, 0.7899, 0.832], ["O", 0.902, 0.7733, 0.8179], ["O", 0.0413, 0.2312, 0.9091], ["O", 0.343, 0.4893, 0.9185], ["O", 0.9915, 0.6394, 0.9189], ["Ti", 0.6174, 0.356, 0.8821], ["O", 0.3465, 0.8113, 0.705], ["Ti", 0.6826, 0.9358, 0.8344], ["O", 0.6508, 0.8338, 0.9582], ["Al", 0.6221, 0.6394, 0.8669], ["O", 0.6275, 0.6554, 0.9057], ["Al", 0.27, 0.1856, 0.7979], ["O", 0.1586, 0.5722, 0.7093], ["O", 0.6651, 0.3416, 0.9608], ["Al", 0.8784, 0.7203, 0.7156], ["Ti", 0.3185, 0.3102, 0.6778], ["O", 0.7787, 0.1041, 0.7605], ["O", 0.0164, 0.6482, 0.8], ["O", 0.8068, 0.4325, 0.816], ["O", 0.053, 0.0597, 0.9593], ["Al", 0.201, 0.4351, 0.7796], ["Al", 0.1857, 0.6843, 0.6775], ["O", 0.7676, 0.0513, 0.9059], ["Ti", 0.5196, 0.6513, 0.9348], ["O", 0.2915, 0.5744, 0.8061], ["Al", 0.612, 0.037, 0.7785], ["O", 0.4726, 0.4041, 0.877], ["O", 0.5244, 0.5405, 0.9623], ["Ti", 0.0386, 0.8089, 0.7799], ["O", 0.2403, 0.1623, 0.9056], ["O", 0.4824, 0.4858, 0.6646], ["O", 0.0149, 0.5362, 0.6583], ["O", 0.4036, 0.3322, 0.7129], ["O", 0.2145, 0.3642, 0.861], ["O", 0.4797, 0.0456, 0.7601], ["Al", 0.0091, 0.2298, 0.6846], ["O", 0.6222, 0.2774, 0.7191], ["Al", 0.3316, 0.646, 0.7274], ["Ti", 0.9789, 0.504, 0.8883], ["Ti", 0.4121, 0.7751, 0.8768], ["O", 0.892, 0.5475, 0.709]]}, "structure_after_r2scan": {"lattice_angstrom": [[9.567, 5.524, 0.0], [-9.567, 5.524, 0.0], [0.0, 0.0, 45.316]], "sites_fractional": [["Ga", 0.0017, 0.5022, 0.6179], ["Ga", 0.1656, 0.828, 0.6174], ["Ga", 0.995, 0.9945, 0.6174], ["Ga", 0.163, 0.3327, 0.6184], ["Ga", 0.3322, 0.6658, 0.6177], ["Ga", 0.3252, 0.1592, 0.6189], ["Ga", 0.5014, 0.5006, 0.6222], ["Ga", 0.6609, 0.8344, 0.6184], ["Ga", 0.498, 0.9972, 0.6187], ["Ga", 0.6688, 0.3274, 0.6208], ["Ga", 0.8289, 0.6596, 0.6198], ["Ga", 0.836, 0.1623, 0.6196], ["N", 0.1668, 0.6647, 0.6033], ["N", 0.3318, 0.9989, 0.6047], ["N", 0.1627, 0.1644, 0.6046], ["N", 0.3347, 0.4981, 0.6058], ["N", 0.4967, 0.8323, 0.6037], ["N", 0.4983, 0.3295, 0.608], ["N", 0.6629, 0.6658, 0.6063], ["N", 0.8302, 0.9944, 0.6037], ["N", 0.6677, 0.1622, 0.6055], ["N", 0.8303, 0.4934, 0.6043], ["N", 0.9969, 0.8268, 0.6047], ["N", 0.9987, 0.3336, 0.6049], ["Ga", 0.1666, 0.6663, 0.561], ["Ga", 0.3335, 0.0, 0.5617], ["Ga", 0.1661, 0.1665, 0.5617], ["Ga", 0.3342, 0.4999, 0.5624], ["Ga", 0.4999, 0.8336, 0.5613], ["Ga", 0.5004, 0.3334, 0.5631], ["Ga", 0.6661, 0.6665, 0.5627], ["Ga", 0.8327, 0.9993, 0.5614], ["Ga", 0.6674, 0.1665, 0.5624], ["Ga", 0.8329, 0.499, 0.5619], ["Ga", 0.999, 0.8318, 0.5619], ["Ga", 0.9996, 0.3334, 0.5619], ["N", 0.0, 0.5, 0.5477], ["N", 0.1667, 0.8333, 0.5477], ["N", 0.0, 0.0, 0.5477], ["N", 0.1667, 0.3333, 0.5477], ["N", 0.3333, 0.6667, 0.5477], ["N", 0.3333, 0.1667, 0.5477], ["N", 0.5, 0.5, 0.5477], ["N", 0.6667, 0.8333, 0.5477], ["N", 0.5, 0.0, 0.5477], ["N", 0.6667, 0.3333, 0.5477], ["N", 0.8333, 0.6667, 0.5477], ["N", 0.8333, 0.1667, 0.5477], ["Ga", 0.0, 0.5, 0.5045], ["Ga", 0.1667, 0.8333, 0.5045], ["Ga", 0.0, 0.0, 0.5045], ["Ga", 0.1667, 0.3333, 0.5045], ["Ga", 0.3333, 0.6667, 0.5045], ["Ga", 0.3333, 0.1667, 0.5045], ["Ga", 0.5, 0.5, 0.5045], ["Ga", 0.6667, 0.8333, 0.5045], ["Ga", 0.5, 0.0, 0.5045], ["Ga", 0.6667, 0.3333, 0.5045], ["Ga", 0.8333, 0.6667, 0.5045], ["Ga", 0.8333, 0.1667, 0.5045], ["N", 0.1667, 0.6667, 0.4904], ["N", 0.3333, 1.0, 0.4904], ["N", 0.1667, 0.1667, 0.4904], ["N", 0.3333, 0.5, 0.4904], ["N", 0.5, 0.8333, 0.4904], ["N", 0.5, 0.3333, 0.4904], ["N", 0.6667, 0.6667, 0.4904], ["N", 0.8333, 1.0, 0.4904], ["N", 0.6667, 0.1667, 0.4904], ["N", 0.8333, 0.5, 0.4904], ["N", 0.0, 0.8333, 0.4904], ["N", 1.0, 0.3333, 0.4904], ["Ga", 0.1667, 0.6667, 0.4472], ["Ga", 0.3333, 1.0, 0.4472], ["Ga", 0.1667, 0.1667, 0.4472], ["Ga", 0.3333, 0.5, 0.4472], ["Ga", 0.5, 0.8333, 0.4472], ["Ga", 0.5, 0.3333, 0.4472], ["Ga", 0.6667, 0.6667, 0.4472], ["Ga", 0.8333, 1.0, 0.4472], ["Ga", 0.6667, 0.1667, 0.4472], ["Ga", 0.8333, 0.5, 0.4472], ["Ga", 0.0, 0.8333, 0.4472], ["Ga", 1.0, 0.3333, 0.4472], ["N", 0.0, 0.5, 0.4331], ["N", 0.1667, 0.8333, 0.4331], ["N", 0.0, 0.0, 0.4331], ["N", 0.1667, 0.3333, 0.4331], ["N", 0.3333, 0.6667, 0.4331], ["N", 0.3333, 0.1667, 0.4331], ["N", 0.5, 0.5, 0.4331], ["N", 0.6667, 0.8333, 0.4331], ["N", 0.5, 0.0, 0.4331], ["N", 0.6667, 0.3333, 0.4331], ["N", 0.8333, 0.6667, 0.4331], ["N", 0.8333, 0.1667, 0.4331], ["Ga", 0.0, 0.5, 0.3899], ["Ga", 0.1667, 0.8333, 0.3899], ["Ga", 0.0, 0.0, 0.3899], ["Ga", 0.1667, 0.3333, 0.3899], ["Ga", 0.3333, 0.6667, 0.3899], ["Ga", 0.3333, 0.1667, 0.3899], ["Ga", 0.5, 0.5, 0.3899], ["Ga", 0.6667, 0.8333, 0.3899], ["Ga", 0.5, 0.0, 0.3899], ["Ga", 0.6667, 0.3333, 0.3899], ["Ga", 0.8333, 0.6667, 0.3899], ["Ga", 0.8333, 0.1667, 0.3899], ["N", 0.1667, 0.6667, 0.3758], ["N", 0.3333, 1.0, 0.3758], ["N", 0.1667, 0.1667, 0.3758], ["N", 0.3333, 0.5, 0.3758], ["N", 0.5, 0.8333, 0.3758], ["N", 0.5, 0.3333, 0.3758], ["N", 0.6667, 0.6667, 0.3758], ["N", 0.8333, 1.0, 0.3758], ["N", 0.6667, 0.1667, 0.3758], ["N", 0.8333, 0.5, 0.3758], ["N", 0.0, 0.8333, 0.3758], ["N", 1.0, 0.3333, 0.3758], ["H", 0.3333, 1.0, 0.3533], ["H", 0.1667, 0.1667, 0.3533], ["H", 0.3333, 0.5, 0.3533], ["H", 0.5, 0.8333, 0.3533], ["H", 0.6667, 0.6667, 0.3533], ["H", 0.6667, 0.1667, 0.3533], ["H", 0.8333, 0.5, 0.3533], ["H", 0.0, 0.8333, 0.3533], ["H", 1.0, 0.3333, 0.3533], ["Ga", 0.9986, 0.4992, 0.0017], ["Ga", 0.1723, 0.8385, 0.9972], ["Ga", 0.0066, 0.007, 0.9997], ["Ga", 0.1685, 0.3393, 0.0016], ["Ga", 0.3334, 0.6666, 0.9986], ["Ga", 0.339, 0.1715, 0.0009], ["Ga", 0.5041, 0.5053, 0.0012], ["Ga", 0.6688, 0.8345, 0.9997], ["Ga", 0.5046, 0.0051, 0.9986], ["Ga", 0.6716, 0.3397, 0.0016], ["Ga", 0.8352, 0.6699, 0.0017], ["Ga", 0.8335, 0.1664, 0.0003], ["N", 0.1679, 0.6708, 0.0129], ["N", 0.338, 0.0025, 0.0135], ["N", 0.1729, 0.1729, 0.0144], ["N", 0.3354, 0.5031, 0.0148], ["N", 0.5007, 0.8366, 0.0127], ["N", 0.503, 0.3375, 0.0146], ["N", 0.6704, 0.6725, 0.0152], ["N", 0.8367, 0.9996, 0.014], ["N", 0.6691, 0.1693, 0.0141], ["N", 0.835, 0.5034, 0.0161], ["N", 0.0066, 0.8398, 0.0128], ["N", 0.9985, 0.3323, 0.0153], ["Ga", 0.1672, 0.6679, 0.0565], ["Ga", 0.334, 0.9997, 0.0568], ["Ga", 0.1676, 0.1676, 0.0574], ["Ga", 0.3335, 0.5006, 0.0574], ["Ga", 0.4999, 0.8338, 0.0565], ["Ga", 0.5003, 0.334, 0.0575], ["Ga", 0.6673, 0.6678, 0.0577], ["Ga", 0.8338, 0.9995, 0.0571], ["Ga", 0.6669, 0.1667, 0.0572], ["Ga", 0.8334, 0.5002, 0.0582], ["Ga", 0.0016, 0.8345, 0.0566], ["Ga", 0.9993, 0.3329, 0.0578], ["N", 0.0, 0.5, 0.0714], ["N", 0.1667, 0.8333, 0.0714], ["N", 0.0, 0.0, 0.0714], ["N", 0.1667, 0.3333, 0.0714], ["N", 0.3333, 0.6667, 0.0714], ["N", 0.3333, 0.1667, 0.0714], ["N", 0.5, 0.5, 0.0714], ["N", 0.6667, 0.8333, 0.0714], ["N", 0.5, 0.0, 0.0714], ["N", 0.6667, 0.3333, 0.0714], ["N", 0.8333, 0.6667, 0.0714], ["N", 0.8333, 0.1667, 0.0714], ["Ga", 0.0, 0.5, 0.1146], ["Ga", 0.1667, 0.8333, 0.1146], ["Ga", 0.0, 0.0, 0.1146], ["Ga", 0.1667, 0.3333, 0.1146], ["Ga", 0.3333, 0.6667, 0.1146], ["Ga", 0.3333, 0.1667, 0.1146], ["Ga", 0.5, 0.5, 0.1146], ["Ga", 0.6667, 0.8333, 0.1146], ["Ga", 0.5, 0.0, 0.1146], ["Ga", 0.6667, 0.3333, 0.1146], ["Ga", 0.8333, 0.6667, 0.1146], ["Ga", 0.8333, 0.1667, 0.1146], ["N", 0.1667, 0.6667, 0.1288], ["N", 0.3333, 1.0, 0.1288], ["N", 0.1667, 0.1667, 0.1288], ["N", 0.3333, 0.5, 0.1288], ["N", 0.5, 0.8333, 0.1288], ["N", 0.5, 0.3333, 0.1288], ["N", 0.6667, 0.6667, 0.1288], ["N", 0.8333, 1.0, 0.1288], ["N", 0.6667, 0.1667, 0.1288], ["N", 0.8333, 0.5, 0.1288], ["N", 0.0, 0.8333, 0.1288], ["N", 1.0, 0.3333, 0.1288], ["Ga", 0.1667, 0.6667, 0.1719], ["Ga", 0.3333, 1.0, 0.1719], ["Ga", 0.1667, 0.1667, 0.1719], ["Ga", 0.3333, 0.5, 0.1719], ["Ga", 0.5, 0.8333, 0.1719], ["Ga", 0.5, 0.3333, 0.1719], ["Ga", 0.6667, 0.6667, 0.1719], ["Ga", 0.8333, 1.0, 0.1719], ["Ga", 0.6667, 0.1667, 0.1719], ["Ga", 0.8333, 0.5, 0.1719], ["Ga", 0.0, 0.8333, 0.1719], ["Ga", 1.0, 0.3333, 0.1719], ["N", 0.0, 0.5, 0.1861], ["N", 0.1667, 0.8333, 0.1861], ["N", 0.0, 0.0, 0.1861], ["N", 0.1667, 0.3333, 0.1861], ["N", 0.3333, 0.6667, 0.1861], ["N", 0.3333, 0.1667, 0.1861], ["N", 0.5, 0.5, 0.1861], ["N", 0.6667, 0.8333, 0.1861], ["N", 0.5, 0.0, 0.1861], ["N", 0.6667, 0.3333, 0.1861], ["N", 0.8333, 0.6667, 0.1861], ["N", 0.8333, 0.1667, 0.1861], ["Ga", 0.0, 0.5, 0.2292], ["Ga", 0.1667, 0.8333, 0.2292], ["Ga", 0.0, 0.0, 0.2292], ["Ga", 0.1667, 0.3333, 0.2292], ["Ga", 0.3333, 0.6667, 0.2292], ["Ga", 0.3333, 0.1667, 0.2292], ["Ga", 0.5, 0.5, 0.2292], ["Ga", 0.6667, 0.8333, 0.2292], ["Ga", 0.5, 0.0, 0.2292], ["Ga", 0.6667, 0.3333, 0.2292], ["Ga", 0.8333, 0.6667, 0.2292], ["Ga", 0.8333, 0.1667, 0.2292], ["N", 0.1667, 0.6667, 0.2434], ["N", 0.3333, 1.0, 0.2434], ["N", 0.1667, 0.1667, 0.2434], ["N", 0.3333, 0.5, 0.2434], ["N", 0.5, 0.8333, 0.2434], ["N", 0.5, 0.3333, 0.2434], ["N", 0.6667, 0.6667, 0.2434], ["N", 0.8333, 1.0, 0.2434], ["N", 0.6667, 0.1667, 0.2434], ["N", 0.8333, 0.5, 0.2434], ["N", 0.0, 0.8333, 0.2434], ["N", 1.0, 0.3333, 0.2434], ["H", 0.3333, 1.0, 0.2659], ["H", 0.1667, 0.1667, 0.2659], ["H", 0.3333, 0.5, 0.2659], ["H", 0.5, 0.8333, 0.2659], ["H", 0.6667, 0.6667, 0.2659], ["H", 0.6667, 0.1667, 0.2659], ["H", 0.8333, 0.5, 0.2659], ["H", 0.0, 0.8333, 0.2659], ["H", 1.0, 0.3333, 0.2659], ["O", 0.0868, 0.4902, 0.7643], ["O", 0.1903, 0.871, 0.7591], ["O", 0.3073, 0.4823, 0.7461], ["O", 0.3213, 0.6418, 0.9588], ["Al", 0.2033, 0.4947, 0.938], ["O", 0.1519, 0.2294, 0.7048], ["O", 0.9223, 0.3387, 0.8683], ["O", 0.9426, 0.3111, 0.8063], ["O", 0.6321, 0.0411, 0.7065], ["O", 0.0112, 0.6368, 0.8575], ["O", 0.5399, 0.0462, 0.9564], ["Ti", 0.5948, 0.2897, 0.8087], ["Al", 0.7151, 0.4396, 0.7382], ["O", 0.8281, 0.6468, 0.962], ["Al", 0.927, 0.1679, 0.7851], ["O", 0.388, 0.0656, 0.7123], ["Al", 0.5217, 0.1952, 0.9446], ["Ti", 0.5543, 0.135, 0.6898], ["O", 0.1297, 0.9338, 0.8532], ["Al", 0.1908, 0.0486, 0.9405], ["O", 0.0904, 0.2463, 0.7661], ["Al", 0.3617, 0.7574, 0.7989], ["O", 0.3556, 0.7615, 0.7591], ["O", 0.8963, 0.7392, 0.7549], ["Al", 0.1438, 0.7974, 0.921], ["O", 0.9854, 0.9653, 0.658], ["O", 0.5526, 0.8837, 0.8005], ["O", 0.0425, 0.8468, 0.7055], ["O", 0.4963, 0.8126, 0.9134], ["O", 0.5378, 0.9203, 0.8599], ["O", 0.9294, 0.3031, 0.7104], ["O", 0.6463, 0.2725, 0.8521], ["O", 0.2804, 0.1377, 0.6612], ["O", 0.6489, 0.8614, 0.6591], ["O", 0.1278, 0.523, 0.9066], ["O", 0.7174, 0.5585, 0.8541], ["O", 0.3125, 0.19, 0.7598], ["Al", 0.9998, 0.1824, 0.9452], ["Ti", 0.3032, 0.35, 0.892], ["Ti", 0.6531, 0.9792, 0.9355], ["O", 0.5216, 0.2183, 0.9073], ["Al", 0.9475, 0.4678, 0.7885], ["O", 0.4818, 0.6881, 0.7047], ["O", 0.8921, 0.0587, 0.7065], ["Al", 0.1744, 0.8016, 0.854], ["O", 0.4149, 0.2043, 0.8172], ["O", 0.8635, 0.0141, 0.8071], ["O", 0.6718, 0.5584, 0.7223], ["O", 0.7912, 0.6027, 0.6577], ["Al", 0.9109, 0.164, 0.8804], ["Ti", 0.8441, 0.5151, 0.9435], ["O", 0.3556, 0.1628, 0.9595], ["O", 0.1345, 0.3428, 0.9613], ["O", 0.1707, 0.8298, 0.6583], ["O", 0.8314, 0.1285, 0.9602], ["Ti", 0.972, 0.9538, 0.8283], ["Al", 0.8719, 0.6089, 0.8314], ["Al", 0.8398, 0.4887, 0.6725], ["Al", 0.1141, 0.0263, 0.8829], ["Al", 0.3189, 0.482, 0.8339], ["Al", 0.1223, 0.9453, 0.6757], ["Al", 0.8066, 0.2724, 0.8356], ["O", 0.7864, 0.4299, 0.9039], ["O", 0.1109, 0.0249, 0.8002], ["O", 0.1943, 0.8801, 0.9566], ["Al", 0.4845, 0.8303, 0.6793], ["O", 0.1651, 0.3324, 0.6595], ["O", 0.445, 0.6279, 0.8566], ["O", 0.8774, 0.1384, 0.6572], ["O", 0.6957, 0.314, 0.6619], ["Al", 0.824, 0.9388, 0.6772], ["O", 0.7666, 0.7772, 0.6957], ["O", 0.6613, 0.1675, 0.8058], ["O", 0.7166, 0.8109, 0.8504], ["O", 0.9678, 0.4777, 0.962], ["O", 0.0906, 0.919, 0.9128], ["Al", 0.4669, 0.1945, 0.7436], ["Al", 0.9922, 0.4709, 0.7292], ["Al", 0.3391, 0.9041, 0.7384], ["O", 0.282, 0.354, 0.8049], ["O", 0.2538, 0.8078, 0.8898], ["Al", 0.5972, 0.6216, 0.6964], ["O", 0.9912, 0.0579, 0.8647], ["Ti", 0.2501, 0.2947, 0.7386], ["O", 0.3321, 0.6994, 0.6572], ["O", 0.5868, 0.3427, 0.7696], ["O", 0.8484, 0.425, 0.756], ["O", 0.7892, 0.1099, 0.8493], ["Al", 0.8002, 0.1303, 0.7225], ["O", 0.4945, 0.9954, 0.6594], ["O", 0.2958, 0.7928, 0.8315], ["O", 0.9021, 0.7755, 0.8179], ["O", 0.0342, 0.2305, 0.9092], ["O", 0.343, 0.4932, 0.9178], ["O", 0.9895, 0.642, 0.9184], ["Ti", 0.619, 0.3591, 0.8819], ["O", 0.3439, 0.8128, 0.7052], ["Ti", 0.6806, 0.9344, 0.8346], ["O", 0.6493, 0.8333, 0.9583], ["Al", 0.6161, 0.6338, 0.8672], ["O", 0.627, 0.6571, 0.9061], ["Al", 0.271, 0.189, 0.7979], ["O", 0.1554, 0.5733, 0.7094], ["O", 0.6662, 0.3428, 0.9606], ["Al", 0.872, 0.7189, 0.7157], ["Ti", 0.3151, 0.3103, 0.6777], ["O", 0.7769, 0.1039, 0.7608], ["O", 0.0149, 0.6487, 0.7995], ["O", 0.8073, 0.4346, 0.8162], ["O", 0.0521, 0.0607, 0.9593], ["Al", 0.1996, 0.4364, 0.7795], ["Al", 0.1835, 0.6858, 0.6777], ["O", 0.7624, 0.051, 0.9056], ["Ti", 0.519, 0.6526, 0.9351], ["O", 0.2899, 0.5762, 0.806], ["Al", 0.6106, 0.0384, 0.7788], ["O", 0.4783, 0.4143, 0.8763], ["O", 0.522, 0.5381, 0.962], ["Ti", 0.0354, 0.8087, 0.7798], ["O", 0.2401, 0.1666, 0.9054], ["O", 0.4795, 0.4862, 0.6644], ["O", 0.013, 0.5373, 0.6585], ["O", 0.401, 0.3341, 0.7128], ["O", 0.2144, 0.3637, 0.861], ["O", 0.4785, 0.0473, 0.7603], ["Al", 0.0066, 0.2284, 0.6848], ["O", 0.62, 0.2785, 0.7186], ["Al", 0.3282, 0.6477, 0.7275], ["Ti", 0.9794, 0.5065, 0.8881], ["Ti", 0.4109, 0.7761, 0.8772], ["O", 0.8859, 0.5438, 0.7095]]}, "definitions": "The barrier for holes is the channel's valence edge less the insulator's, and that for electrons is the insulator's conduction edge less the channel's. By our own rule, the glass's valence edge passes over one filled level for every 20 anions, which in oxides usually puts it 0.2 to 0.7 eV under the highest, and with nitrogen can put it further. Its conduction edge passes over up to as many empty levels that are spread over fewer than ten atoms.", "run_times": ["r²SCAN and HSE06 on the channel's crystal (4 atoms): 11 s on 16 vCPUs (Intel Xeon).", "melt, quench and vibrations of the glass with PET-MAD, 6 runs (114 atoms): 2,612 to 3,048 s each on 4 vCPUs (AMD EPYC).", "r²SCAN relaxation of the glass in the DFT code, 6 runs (114 atoms): 104 to 600 s each on 16 vCPUs (AMD EPYC, Intel Xeon).", "levels of the glass in the DFT code, once with HSE06 and twice with dielectric-dependent PBE0, 6 runs (114 atoms): 201 to 953 s each on 16 vCPUs (AMD EPYC).", "melt and quench of the insulator on the channel with PET-MAD, 10 runs (299 atoms): 693 to 1,829 s each on 16 vCPUs (AMD EPYC, Intel Xeon).", "r²SCAN relaxation of the stack in the DFT code, 10 runs (389 atoms): 298 to 948 s each on 16 vCPUs (AMD EPYC, Intel Xeon)."]}